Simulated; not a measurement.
{"formula": "K2ReBr4F2", "space_group": "C2/m", "property": "refractive index and optical absorption", "method": {"name": "r²SCAN+rVV10 by independent particles, moved to HSE06's gap, without excitons, local fields, phonons or spin–orbit coupling", "program": "dft", "known_error": "We have no test on magnets, and in our tests on 54 other crystals with direct gaps over 1.2 eV, it missed the refractive index measured below the gap by 3% on average."}, "notes": ["In a magnet one shift for all transitions is crude, and those within an ion's own shell, which colour many such crystals, are missing. If p, d or f levels of Re form a band edge, spin–orbit coupling mixes them, which can brighten a weak or forbidden transition, though not one that parity forbids, and can shrink the spread between polarisations.", "Spin–orbit coupling, which is left out, may change the gap and this spectrum.", "The onsets share the error of HSE06's gap. In our one test on a magnet of a 4d or 5d metal HSE06's gap was about 2 eV wider than the measured one, and in 44 magnetic insulators of 3d metals it missed by 0.7 eV on average.", "The remaining notes are on the crystal's structure and ground state.", "Without a U, the gap in r²SCAN+rVV10 of a compound with moments on an open d shell can be several times too narrow.", "With spin–orbit coupling a gap in r²SCAN+rVV10 is usually too narrow, so it needn't be nearer the real one than the gap without.", "The magnetic orders were compared without spin–orbit coupling, which is strong on Re, and can change which is lowest.", "r²SCAN+rVV10 can choose the wrong magnetic order, or give one to a crystal that really has none."], "values": {"refractive_index_at_long_wavelengths": 1.84, "electronic_permittivity": 3.37, "refractive_index_at_589_nm": 1.89, "refractive_index_at_589_nm_by_polarisation": {"nearly perpendicular to the bc plane": 1.71, "at 20° from c": 1.98, "at 18° from b": 1.98}, "birefringence_at_long_wavelengths": 0.229, "birefringence_at_589_nm": 0.279, "abbe_number": null, "onset_of_direct_absorption_at_1_per_μm_eV": 2.85, "onset_above_band_gap_eV": 0.18, "onset_of_direct_absorption_at_10_per_μm_eV": 3.35, "direct_absorption_at_589_nm_per_μm": 0, "efficiency_of_an_ideal_solar_cell_0.5_μm_thick_by_direct_absorption_percent": 3.6}, "structure": {"cell": {"a": 11.483, "b": 7.237, "c": 7.136, "beta": 127.9}, "sites": [["K", "4i", 0.2517, 0, 0.8116], ["Re", "2a", 0, 0, 0], ["Br", "8j", 0.037, 0.2459, 0.2817], ["F", "4i", 0.2098, 0, 0.1425]], "relaxed_in": "r²SCAN+rVV10", "starting_structure": "a calculated one from the Alexandria database"}, "ground_state": {"method": "r²SCAN+rVV10", "program": "dft", "energy_above_hull_meV_per_atom": 33, "magnetic_order": "antiferromagnetic"}, "notes_on_the_results": {"notes": ["Every transition is moved up by 1.13 eV, which makes the least direct gap 2.73 eV, as in HSE06. The band gap in HSE06 is 2.68 eV, and without phonons nothing is absorbed between the two.", "The transition across r²SCAN+rVV10's least direct gap is forbidden or nearly so: its Kane energy 2|p|²/m is under 0.01 eV. No transition at that point up to 3.0 eV higher has a mean Kane energy of 1 eV.", "Some polarisation reaches 1 per μm at 2.81 eV, and each has done so by 3.60 eV. But they don't all reach it at once until 4.92 eV.", "Up to 10 eV, the mean ε₂, smoothed by 0.1 eV, has peaks of 1.1 at 3.4 eV, 1.7 at 4.3 eV, 3.8 at 6.5 eV and 3.4 at 7.8 eV.", "The mean index rises by 0.0551 from 656 to 486 nm, for an Abbe number of 16.2, which doesn't count, since the crystal absorbs at or near those wavelengths.", "Sunlight (AM1.5G) offers 4.2 mA/cm² above the band gap of 2.68 eV, of which a film 500 nm thick on a mirror, with no reflection at its front, absorbs 1.7 by direct transitions. With only the radiative loss of a perfect absorber with that gap, a film's efficiency would be 3.6%."]}, "run_times": {"this_property": ["HSE06 single point with band energies (18 atoms, 18 k-points, bands at 6 k-points, spin-polarised): 32 s on 16 vCPUs (Intel Xeon).", "r²SCAN+rVV10 single point with independent-particle optics (18 atoms, 96 k-points, 24-point k-mesh for the optics, 170 bands, k·p interpolation between the k-points, spin-polarised): 55 s on 16 vCPUs (Intel Xeon).", "r²SCAN+rVV10 single point with independent-particle optics (18 atoms, 96 k-points, 1 k-point for the optics, 42 empty bands, spin-polarised): 46 s on 16 vCPUs (Intel Xeon).", "Together these used 35 vCPU-minutes."]}}